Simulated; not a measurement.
{"formula": "Sr2PdPt", "space_group": "P2_1/m", "property": "optical response and colour of a metal", "method": {"name": "r²SCAN", "program": "dft", "known_error": "In our tests on 21 metals, its reflectance near 633 nm missed the measured one by 4 percentage points in the median, but by 19 to 28 in copper, TiN and AuAl₂, and in an earlier test by 38 in VN."}, "notes": ["The spectrum is that of independent particles, without local fields or spin–orbit coupling. The free electrons' damping isn't calculated, but taken as 0.1 eV. The transitions between bands are smeared by 0.1 eV, and their lifetimes, which would smooth peaks and dips, are left out.", "A reflectance is a flat surface's at normal incidence, and the colour is that of its mirror reflection in daylight. They and ε are means over polarisations. The film is free-standing and has that mean ε, and the sunlight is AM1.5G. The sphere is far smaller than the wavelength, and a value for a range is a mean over photon energy. The dip is the lowest clear local minimum from 390 to 750 nm, and its place is only rough.", "The lowest plasmon is taken as the first energy at which ε₁ rises through zero with an ε₂ under 2, or under 5 if that zero is sharp. The strongest peak of energy loss can lie far higher."], "structure": {"cell": {"a": 5.987, "b": 4.504, "c": 8.462, "beta": 110.72}, "sites": [["Sr", "2e", 0.2182, 0.25, 0.433], ["Sr", "2e", 0.2228, 0.25, 0.9273], ["Pd", "2e", 0.6436, 0.25, 0.7852], ["Pt", "2e", 0.6426, 0.25, 0.2858]], "relaxed_in": "r²SCAN", "starting_structure": "a calculated one from the Alexandria database"}, "values": {"unscreened_plasma_energy_of_free_electrons_eV": 1.89, "least_unscreened_plasma_energy_over_polarisations_eV": 1.53, "polarisation_of_plasmon_and_onset": "in the direction in which the crystal conducts best", "lowest_plasmon_eV": 6.6, "interband_onset_eV": null, "reflectance_percent": {"450 nm": 43, "550 nm": 40, "633 nm": 45, "650 nm": 45}, "permittivity_at_633_nm": {"ε1": 0.86, "ε2": 13}, "dip_in_reflectance": {"wavelength_nm": 530, "reflectance_percent": 40}, "interband_ε2": {"0.5 eV": 33, "0.75 eV": 27, "1 eV": 23, "1.25 eV": 22, "1.5 eV": 16, "2 eV": 12, "3 eV": 10, "5 eV": 5.0}, "colour_CIELAB": {"L*": 70, "a*": 4, "b*": -2, "C*": 5}, "sunlight_absorbed_by_an_opaque_piece_percent": 53, "daylight_through_a_10_nm_film_percent": 38, "width_of_hyperbolic_range_eV": 0.0, "absorption_of_a_small_sphere_in_water_um2_per_um3": {"400 to 700 nm": 18, "700 to 1350 nm": 6.9}, "mean_interband_ε2_from_800_to_2500_nm": 24}, "ground_state": {"method": "r²SCAN", "program": "dft", "energy_above_hull_meV_per_atom": 7, "magnetic_order": "none"}, "notes_on_the_results": {"notes": ["The free electrons' plasma energy is 1.89 eV (2.3 along b, 1.8 nearly perpendicular to the bc plane and 1.5 at 4° from c). The plasmon is given for light polarised in the direction in which the crystal conducts best. That polarisation's ε₁ first rises through zero at 0.43 eV, but with an ε₂ of 59 that is too damped to count as a plasmon. The lowest zero that is sharp, or has little loss, is the plasmon at 6.60 eV.", "For light polarised in the direction in which the crystal conducts best, the ε₂ of the transitions between bands is already over 1 at 0.3 eV, the lowest energy that is looked at, so no onset is given. A clear window, in which it stays under 1 just above the plasmon, is looked for only where the plasmon lies under 5 eV.", "At 633 nm, by axis, ε is −4.1 + 15i along b, 3.2 + 13i at 26° from c and 3.6 + 9.8i at 47° from a. Depending on the polarisation, the reflectance runs from 35 to 55%, a contrast of 20 points.", "The absorption of a small sphere of it in water has no strong, clear peak between 0.5 and 5 eV, but rises to 100 μm² per μm³ by 5 eV. The sphere's plasmon needs ε₁ near −3.5 and a small ε₂.", "From 1.16 eV to 4.10 eV, ε₁ is negative for one polarisation and positive for another, and that is the widest of several such stretches. But to count as hyperbolic it has to be larger in size than ε₂ in both, and no such range is 0.05 eV wide. Within that stretch it comes nearest at 1.50 eV, where ε is −7.5 + 21i along b and 4.7 + 13i along c."]}, "run_times": {"this_property": ["r²SCAN single point with independent-particle optics (8 atoms, 270 k-points, 135-point k-mesh for the optics, 156 bands, k·p interpolation between the k-points): 1.7 min on 4 vCPUs (AMD EPYC)."]}}